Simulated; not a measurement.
{"property": "core-level binding energies and their shifts (XPS)", "surface": "amorphous Si₃N₄ with 4.3 F and 4.3 NH per nm²", "species": "aniline (aniline), adsorbed whole. Its N is bonded to 1 Si of the surface. It donates 1 hydrogen bond.", "structure_from": "r²SCAN+rVV10 in our DFT code relaxed it, after a search with a learned potential. It's the lowest structure found in which the adsorbate stays whole, and its reactions, which may lead lower, weren't searched for. In that functional it lies at -0.91 eV from the clean slab and the free adsorbate.", "slab": "The slab was cut from a glass that learned NEP potentials quenched from the melt, and that r²SCAN+rVV10 relaxed to zero stress. Its lower part is held, and the cut bonds there are capped with H. The learned PET-MAD-S 1.6 annealed both the glass and the slab's top, and r²SCAN+rVV10 then chose among several forms. Here its cell has 31 Si, 42 N, 25 H, 5 F and 6 C in all, on 1.16 nm², which makes 0.86 of the added species per nm². This is one patch of 1.2 nm² of one glass, whose sites differ from each other and from other patches'. Its top has tetrahedra that share an edge, which may be unusually reactive. The clean face is metastable, as a rearranged form of a slab of 95 atoms lies about 1.7 eV lower in r²SCAN+rVV10.", "definition": "A binding energy is the energy that takes one electron out of that atom's core shell, with the other electrons relaxed and the nuclei held, as in the main line of an X-ray photoelectron spectrum (XPS). It counts from the clean face's vacuum level, with the substrate's own lines held where they are on the clean face, as spectra are aligned in practice. A measured spectrum counts from the sample's Fermi level, and so lies several eV lower, so it's the distances between the lines here, the substrate's included, that compare with one. A shift is this line less the other, so that a positive one is a higher binding energy. Its initial-state part is the change in the depth of the shell's Kohn–Sham level without a hole, and its final-state part is the rest, which is negative where the hole is better screened. Satellites, multiplets and vibrations are left out.", "method": "Plane-wave PAW DFT in VASP 6.6.1, in r²SCAN, HSE06 and PBEsol, all on that one structure, with a cutoff of 450 eV, real-space projectors, Gaussian smearing of 0.05 eV, the Γ point, and the Coulomb kernel cut off across the vacuum. The PAW files are Si_GW, N_GW, H, F and C. Each energy is the difference of two self-consistent total energies, with and without the hole (ΔSCF). The hole is spherical and has no spin, and the rest of the core is frozen. The runs have no spin. The electron leaves the slab. Our own classical correction turns the thin slab, with a hole in every cell, into a thick solid with one hole. It treats the hole as a charge in a layered dielectric (after Komsa and Pasquarello, Phys. Rev. Lett. 110, 095505, 2013), whose permittivity is the slab's own answer to a field in r²SCAN. With a hole the bands' fillings are held, with few or no empty bands, so VASP's warnings of too few bands and of their order are expected. The energy is minimised until a step gains under 3 meV, or for at most 16 steps (twice, if those still gain over 30), in PBEsol from the ground state's orbitals, and then in each other functional from the last one's. That aims at the state which grows out of the ground state, though where the hole pulls an empty level down, electrons can drift into it. Charges are Bader's, from critic2, and count the hole's own. They're only a rough guide to a shift, since a hole makes its atom's basin swell, and the border between two atoms of one element moves easily. So a species' gain of Bader electrons overstates what the hole draws from the slab, most of all where its atom is bonded to the surface. A bond here is a distance within about 0.4 Å of the sum of two covalent radii.", "scale": "The calculation gives only differences, so each functional is made to match one measured line of each element, which no shift depends on: N 1s at 405.52 eV in NH3 gas (as given by Jana and Herbert, 2023); C 1s at 290.84 eV in CH4 gas (as given by Wang and Chong, 2025); Si 2p3/2 at 107.1 eV in SiH4 gas (our estimate from the 107.3 eV that Ozaki et al., 2016 give for Si 2p, which we take for the doublet's centre).", "known_errors": "Our lab check was on OH, water and small molecules on oxides, half of them on TiO₂. r²SCAN missed 14 measured shifts between two lines of one element in one sample by 0.30 eV on average, or 11% of their mean size (HSE06 by 0.31 eV and PBEsol by 0.29 eV), and by 1.1 at most, and had the right sign in 14 of the 14 of 0.2 eV or more. It missed 4 distances between lines of unlike elements by 0.34 eV on average, or 0.16% (HSE06 by 0.26 eV and PBEsol by 0.53 eV), and by 0.5 at most. That met our own marks. It had no case like this one, with such a species on this sort of substrate, so these values' errors may be larger. On the molecules by which we chose the PAW files, r²SCAN's shifts differed on average from those of all-electron PySCF, whose whole core relaxes, by 0.04 eV for N (1%; 8 molecules; 0.02 eV in the final-state part alone), 0.05 eV for C (1%; 10 molecules; 0.03 eV in the final-state part alone) and 0.18 eV for Si (7%; 6 molecules; 0.11 eV in the final-state part alone). In tests on a few insulators and semiconductors, a line moved by 0.03 eV on average and 0.16 at most with the holes twice as far apart, at the same coverage (21 holes, in PBEsol); by 0.03 eV on average and 0.10 at most with a thicker slab (9 holes, in PBEsol); by 0.01 eV on average and 0.08 at most with a finer k-mesh (15 holes, in PBEsol); by 0.03 eV on average and 0.13 at most with a cutoff of 600 eV and exact projectors (9 holes, in r²SCAN). Between our thin slabs of one compound, the distance of the substrate's own lines from each other varies by up to about 0.4 eV (0.7 in SrTiO₃). No shift of a surface species from a free molecule was checked against measurements, and such a one also has the error of the face's vacuum level. The lines are for this coverage, and include the field of the species in the other cells. In three PBEsol tests outside metals, a quarter of the coverage moved a line by 0.14 to 0.37 eV, or 14 to 27% of the species' change to the vacuum level. A line also depends on its structure: bonds 0.02 Å shorter moved one molecule's Hf 4f by 0.22 eV.", "substrate": {"about": "Its own lines are of a hole on one atom near the clean slab's middle, which is only 5 Å under its outermost atoms, moved by their initial-state shifts to the mean of that element's atoms there.", "binding_energy_eV": {"Si 2p3/2": {"r²SCAN": 107.01, "HSE06": 107.09, "PBEsol": 106.86}, "N 1s": {"r²SCAN": 402.81, "HSE06": 402.91, "PBEsol": 402.93}}, "standard_deviation_of_those_atoms'_levels_in_r²SCAN_eV": {"Si": 0.25, "N": 0.38}, "electronic_permittivity_in_the_slab's_middle_in_r²SCAN": 4.1, "change_of_the_vacuum_level_from_the_clean_face's_in_r²SCAN_eV": -0.63}, "lines": [{"line": "N 1s", "atom": "N1", "which_is": "N in aniline, bonded to 2 H and C, and to Si of the surface", "atoms_like_it_with_itself": 1, "bond_lengths_ang": {"H": [1.02, 1.02], "C": [1.44], "surface Si": [2.12]}, "hydrogen_bonds": ["donated to N, 2.04 Å from the H"], "height_over_the_clean_face's_outermost_heavy_atom_ang": 0.2, "binding_energy_eV": {"r²SCAN": 405.57, "HSE06": 405.62, "PBEsol": 405.54}, "shifts": [{"from": "the substrate's own line", "eV": {"r²SCAN": 2.75, "HSE06": 2.71, "PBEsol": 2.6}, "initial-state_part_in_r²SCAN_eV": 2.08, "final-state_part_in_r²SCAN_eV": 0.67}, {"from": "free aniline's N bonded to 2 H and C", "eV": {"r²SCAN": 0.28, "HSE06": 0.34, "PBEsol": 0.23}, "initial-state_part_in_r²SCAN_eV": 1.76, "final-state_part_in_r²SCAN_eV": -1.48}], "in_r²SCAN": {"bader_charge_without_and_with_the_hole_e": [-1.37, -1.31], "species'_gain_of_bader_electrons_with_the_hole": 0.18, "correction_for_the_hole's_images_already_included_eV": 2.57}}, {"line": "C 1s", "atom": "C2", "which_is": "C in aniline, bonded to 2 C and N", "atoms_like_it_with_itself": 1, "bond_lengths_ang": {"C": [1.39, 1.39], "N": [1.44]}, "height_over_the_clean_face's_outermost_heavy_atom_ang": 0.7, "binding_energy_eV": {"r²SCAN": 291.25, "HSE06": 291.32, "PBEsol": 291.27}, "shifts": [{"from": "free aniline's C bonded to N and 2 C", "eV": {"r²SCAN": -0.09, "HSE06": -0.09, "PBEsol": -0.13}, "initial-state_part_in_r²SCAN_eV": 1.06, "final-state_part_in_r²SCAN_eV": -1.15}], "in_r²SCAN": {"bader_charge_without_and_with_the_hole_e": [0.24, -0.87], "species'_gain_of_bader_electrons_with_the_hole": 0.12, "correction_for_the_hole's_images_already_included_eV": 2.72}}, {"line": "C 1s", "atom": "C3", "which_is": "C in aniline, bonded to H and 2 C", "atoms_like_it_with_itself": 5, "bond_lengths_ang": {"H": [1.08], "C": [1.39, 1.39]}, "height_over_the_clean_face's_outermost_heavy_atom_ang": 0.2, "binding_energy_eV": {"r²SCAN": 289.95, "HSE06": 290.01, "PBEsol": 289.98}, "shifts": [{"from": "free aniline's C bonded to H and 2 C (the one at 289.86 eV in r²SCAN, 1.39 and 1.40 Å from its heavy neighbours)", "eV": {"r²SCAN": 0.09, "HSE06": 0.1, "PBEsol": 0.02}, "initial-state_part_in_r²SCAN_eV": 1.12, "final-state_part_in_r²SCAN_eV": -1.03}], "in_r²SCAN": {"bader_charge_without_and_with_the_hole_e": [0.08, -1.23], "species'_gain_of_bader_electrons_with_the_hole": 0.11, "range_of_the_like_atoms'_initial-state_shifts_from_this_one_eV": [-0.17, 0.09], "correction_for_the_hole's_images_already_included_eV": 2.7}}, {"line": "Si 2p3/2", "atom": "Si4", "which_is": "surface Si bonded to 4 N, and to N of the species", "atoms_like_it_with_itself": 1, "bond_lengths_ang": {"N": [1.74, 1.79, 1.82, 1.86], "species N": [2.12]}, "height_over_the_clean_face's_outermost_heavy_atom_ang": -1.5, "binding_energy_eV": {"r²SCAN": 107.02, "HSE06": 107.1, "PBEsol": 106.86}, "shifts": [{"from": "the substrate's own line", "eV": {"r²SCAN": 0.0, "HSE06": 0.01, "PBEsol": 0.0}, "initial-state_part_in_r²SCAN_eV": 0.06, "final-state_part_in_r²SCAN_eV": -0.06}], "in_r²SCAN": {"bader_charge_without_and_with_the_hole_e": [3.05, 2.83], "correction_for_the_hole's_images_already_included_eV": 2.34}}], "agreement_of_the_functionals": {"shifts_whose_sign_they_agree_on": 2, "shifts_whose_sign_they_disagree_on": 0, "other_shifts_within_0.1_eV_of_zero_in_one_or_more": 3, "their_mean_span": "0.08 eV, or 12% of the shifts' mean size"}, "clean_face's_top_atoms'_binding_energies_in_r²SCAN_eV": ["N bonded to H and 2 Si, 1.8 Å deep: 403.38", "Si bonded to F and 3 N, 2.2 Å deep: 107.42", "Si bonded to F and 3 N, 1.5 Å deep: 107.99", "Si bonded to 4 N, 3.0 Å deep: 107.02", "N bonded to 3 Si, 3.1 Å deep: 402.11", "N bonded to 3 Si, 2.1 Å deep: 403.18"], "structure": {"about": "In Å, with z along the outward normal. The atoms with lines are numbered, and the rest of the species and the slab's nearest atoms follow.", "cell_ang": [[10.728, 0.0, 0.0], [0.593, 10.854, 0.0], [0.0, 0.0, 22.0]], "atoms": ["N1 0.00 0.00 0.00", "C2 -0.07 -1.33 0.54", "C3 0.81 -2.31 0.09", "Si4 -1.15 0.56 -1.69", "C 0.71 -3.60 0.58", "C -0.26 -3.93 1.51", "C -1.13 -2.94 1.98", "C -1.03 -1.64 1.50", "H -0.24 0.70 0.69", "H 0.94 0.20 -0.36", "H 1.59 -2.05 -0.62", "H 1.41 -4.36 0.24", "H -0.35 -4.94 1.88", "H -1.88 -3.19 2.71", "H -1.69 -0.87 1.88", "N -2.58 0.01 -0.87", "N -0.44 2.18 -1.48", "N -0.27 -0.69 -2.68", "N -2.32 0.99 -3.07", "N 1.86 0.60 -2.13", "H -2.54 -0.74 -0.20", "F -6.99 -1.11 -0.98", "Si -3.40 -0.13 -2.38", "H 2.81 0.83 -1.86", "H 1.64 -4.60 -2.26", "F 2.99 -5.98 -1.12", "Si 0.97 2.02 -2.54", "Si 1.39 -0.74 -3.19", "N 0.07 1.89 -4.01", "Si -1.35 -1.60 -3.70", "N 1.68 -2.40 -3.59", "Si -1.49 3.57 -1.61", "F -1.99 -3.75 -1.05", "N -2.94 -1.64 -3.09", "Si -2.89 2.38 -3.89", "N 1.32 -4.90 -3.18", "F -1.96 3.97 -0.15", "Si -6.12 -1.18 -2.32"]}, "run_times": ["the ground state of a slab in VASP, in PBEsol and then r²SCAN and then HSE06, with its answer to a field (109 atoms): 790 s on 16 vCPUs (AMD EPYC).", "a core hole of a slab in VASP, in PBEsol and then r²SCAN and then HSE06, 4 runs (109 atoms): 349 to 780 s each on 16 vCPUs (AMD EPYC)."]}